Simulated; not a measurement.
{"formula": "HfSnO4", "space_group": "I4_1md", "property": "Seebeck coefficient against doping and temperature", "of": {"carriers": "holes"}, "method": {"name": "Boltzmann equation at a constant relaxation time, on r²SCAN's bands with spin–orbit coupling", "program": "The DFT code and BoltzTraP2 26.3.1", "known_error": "In our only tests with gaps over 1 eV in r²SCAN, on three oxides and TiCoSb, whose gaps reach 2.2 eV, it fell short of all 14 measured coefficients, typically by a third."}, "notes": ["BoltzTraP2 interpolated the bands from 74 k-points that symmetry leaves distinct, and misses further points near the edges by about 1 meV.", "Each mass is that of one parabolic band with as many holes and the same conductivity or Seebeck coefficient.", "The values without an axis are for grains of all orientations side by side.", "While one sign of carrier conducts, the coefficient depends on how the relaxation time changes with energy, and not on its length. The second set of values has scattering in proportion to the density of states, which in doped crystals missed measurements by more, nearly always falling short, and sometimes had the wrong sign.", "Doping only moves the Fermi level in the static crystal's bands, which is crude at 10²¹ per cm³. Phonon drag and polarons are left out, and whether the crystal can be so doped or so heated isn't calculated.", "The remaining notes are on the crystal's structure and ground state.", "The gap in r²SCAN is typically 20 to 30% too narrow, by our tests."], "caution": "Some of these results are doubtful; see the notes after them.", "values": {"net_doping_per_cm3": [1e+18, 1e+19, 1e+20, 1e+21], "seebeck_coefficient_microvolt_per_K": {"300 K": [569, 372, 185, 54], "600 K": [660, 463, 268, 104], "900 K": [717, 519, 323, 147]}, "seebeck_coefficient_with_scattering_by_density_of_states_microvolt_per_K": {"300 K": [517, 321, 141, 25], "600 K": [606, 408, 216, 56], "900 K": [656, 458, 262, 85]}, "seebeck_coefficient_by_axis_microvolt_per_K": {"a": {"300 K": [569, 372, 184, 54], "600 K": [660, 463, 268, 104], "900 K": [717, 519, 323, 147]}, "c": {"300 K": [570, 372, 185, 54], "600 K": [661, 463, 268, 104], "900 K": [717, 519, 323, 146]}}, "conductivity_over_relaxation_time_1e18_per_ohm_m_s": {"300 K": [0.015, 0.15, 1.5, 13], "600 K": [0.014, 0.14, 1.4, 12], "900 K": [0.013, 0.13, 1.3, 12]}, "conductivity_over_relaxation_time_by_axis_1e18_per_ohm_m_s": {"a": {"300 K": [0.016, 0.15, 1.5, 14], "600 K": [0.015, 0.14, 1.4, 13], "900 K": [0.013, 0.13, 1.3, 12]}, "c": {"300 K": [0.014, 0.14, 1.4, 12], "600 K": [0.013, 0.13, 1.3, 12], "900 K": [0.012, 0.12, 1.2, 11]}}, "fermi_level_below_the_valence_band_top_eV": {"300 K": [-0.11, -0.05, 0.03, 0.19], "600 K": [-0.27, -0.15, -0.02, 0.17], "900 K": [-0.46, -0.28, -0.09, 0.14]}, "conductivity_mass_in_electron_masses": {"300 K": [1.9, 1.9, 1.9, 2.1], "600 K": [2.0, 2.0, 2.0, 2.3], "900 K": [2.2, 2.2, 2.2, 2.4]}, "seebeck_mass_in_electron_masses": {"300 K": [1.8, 1.8, 1.8, 1.8], "600 K": [1.8, 1.8, 1.8, 1.9], "900 K": [1.9, 1.9, 1.9, 2.0]}, "highest_power_factor_over_relaxation_time_1e10_W_per_m_K2_s": {"300 K": 5.4, "600 K": 14, "900 K": 25}, "doping_at_that_power_factor_per_cm3": {"300 K": 2e+20, "600 K": 5e+20, "900 K": 1e+21}, "seebeck_coefficient_at_that_power_factor_microvolt_per_K": {"300 K": 136, "600 K": 141, "900 K": 147}, "gap_of_these_bands_eV": 3.02}, "structure": {"cell": {"a": 6.788, "c": 6.439}, "sites": [["Hf", "4a", 0, 0, 0], ["Sn", "4a", 0, 0, 0.4966], ["O", "8b", 0, 0.1952, 0.7461], ["O", "8b", 0, 0.1949, 0.25]], "relaxed_in": "r²SCAN", "starting_structure": "a calculated one from the Alexandria database"}, "ground_state": {"method": "r²SCAN", "program": "dft", "energy_above_hull_meV_per_atom": 50, "magnetic_order": "none"}, "notes_on_the_results": {"notes": ["The bands have a gap of 3.02 eV, against a gap of 3.02 eV without spin–orbit coupling.", "Within 0.3 eV of their top, the valence bands have maxima at Γ (one valley).", "The highest power factor is sought among the dopings of 10¹⁷ to 10²¹ per cm³ that give the coefficient the carriers' own sign, and leave the Fermi level within 0.5 eV of the gap. At 900 K it is still rising at one of those limits.", "The remaining notes are on the crystal's structure and ground state.", "Learned potentials relaxed some other structures of this formula and put them higher, and DFT didn't calculate them, so one may still be lower."]}, "run_times": {"this_property": ["r²SCAN+SOC single point with band energies, 3 runs (12 atoms, 4×4×4 k-mesh): from 9 s (bands at 19 k-points) to 16 s (bands at 43 k-points) on 16 vCPUs (AMD EPYC), summing to 39 s.", "BoltzTraP2, band interpolation and Boltzmann transport (12 atoms, 20 bands, 74 irreducible k-points): 11 s on 4 vCPUs (AMD EPYC).", "BoltzTraP2, band interpolation and search for valleys (12 atoms, 20 bands, 74 irreducible k-points): 3 s on 4 vCPUs (AMD EPYC).", "Together these used 11 vCPU-minutes."]}}